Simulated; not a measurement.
{"formula": "CoNi3Si4", "space_group": "P2_1/m", "property": "vacancy", "of": {"defect": "Co vacancy", "charge": 0}, "method": {"name": "r²SCAN supercell, relaxed in a fixed cell", "program": "dft", "known_error": "In 25 pure metals the vacancy's energy was 0.3 eV from the measured one on average and up to 1.1 eV off; no alloy or metallic compound was checked, and of magnetic compounds only two oxides, whose O vacancies were 0.3 and 0.9 eV too high."}, "notes": ["It is in a supercell of 96 atoms that repeats every 10.2 Å.", "In the compound the chemical potential of Co is at most its element's, and wherever it is lower, the vacancy costs less by as much.", "The remaining notes are on the crystal's structure and ground state.", "r²SCAN puts the magnetic metals Cr, Fe and Co too low in energy beside many of their compounds, so one that has been made can seem unstable, most of all where that element is among its competing phases."], "values": {"formation_energy_with_its_atom_put_in_its_element_eV": 1.95, "the_same_with_no_atom_moved_eV": 2.14, "element_as": "ferromagnetic fcc Co (space group Fm-3m, lower in r²SCAN than its usual form)", "change_of_net_moment_muB": 0.0}, "structure": {"cell": {"a": 5.123, "b": 3.259, "c": 11.304, "beta": 90.16}, "sites": [["Co", "2e", 0.0051, 0.25, 0.1546], ["Ni", "2e", 0.0079, 0.25, 0.654], ["Ni", "2e", 0.506, 0.25, 0.0947], ["Ni", "2e", 0.507, 0.25, 0.5963], ["Si", "2e", 0.1712, 0.25, 0.9612], ["Si", "2e", 0.1805, 0.25, 0.4609], ["Si", "2e", 0.6812, 0.25, 0.2866], ["Si", "2e", 0.691, 0.25, 0.7926]], "relaxed_in": "r²SCAN", "starting_structure": "an ordered model of a disordered alloy, made by putting other elements into a structure from the Materials Project or the Crystallography Open Database and relaxing it with the learned potential PET-OMat"}, "ground_state": {"method": "r²SCAN", "program": "dft", "energy_above_hull_meV_per_atom": 9, "magnetic_order": "none"}, "notes_on_the_results": {"notes": ["Relaxing moves the nearest atoms: 6 Si by up to 0.12 Å inwards; 2 Ni by 0.01 Å outwards on average.", "A learned potential (PET-OMat) gave DFT its first guess, and found no other low minimum by pushing the atoms around this vacancy."]}, "run_times": {"this_property": ["The learned potential PET-OMat, relaxations of a supercell with a vacancy (95 atoms, 1 defect position): 64 s on 16 vCPUs (AMD EPYC).", "r²SCAN relaxation in a fixed cell, 2 runs (3×3×3 k-mesh, 4 steps): 2.0 min (96 atoms) and 2.1 min (95 atoms) on 16 vCPUs (AMD EPYC).", "r²SCAN single point, 5 runs: from 29 s (16 atoms, 864 k-points) to 6.5 min (95 atoms, 144 k-points) on 16 vCPUs (AMD EPYC), summing to 16 min.", "r²SCAN single point (16 atoms, 162 k-points): 15 s on 4 vCPUs (AMD EPYC).", "Together these used 5.8 vCPU-hours.", "Its runs, timed or not, include those on the perfect crystal, but not any shared ones behind its element's energy."]}}